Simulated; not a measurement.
{"formula": "Cs5RbCl6", "space_group": "C2/m", "property": "effective masses", "method": {"name": "r²SCAN+rVV10 without spin–orbit coupling or phonons, as the bare bands' conductivity masses, averaged over each edge's carriers at 300 K", "program": "The DFT code and BoltzTraP2 26.3.1", "known_error": "We have no test on bands as narrow as its holes', whose masses depend strongly on the functional, and whose real carriers often hop as small polarons, while in our tests the electrons' masses of 12 semiconductors were 8% off HSE06's."}, "notes": ["A carrier's mass is the harmonic mean over directions.", "The distance to the next band is the least at one k-point, among the states within 0.1 eV of the edge.", "Coordinates of k are in the reciprocal axes of the conventional cell.", "The remaining notes are on the crystal's structure and ground state.", "The gap of a halide in r²SCAN+rVV10 is typically 25 to 35% too narrow, by our tests."], "structure": {"cell": {"a": 8.41, "b": 14.554, "c": 8.4, "beta": 109.49}, "sites": [["Cs", "2a", 0, 0, 0], ["Cs", "4g", 0, 0.3304, 0], ["Cs", "4h", 0, 0.1658, 0.5], ["Rb", "2d", 0, 0.5, 0.5], ["Cl", "4i", 0.2598, 0, 0.7464], ["Cl", "8j", 0.2423, 0.3385, 0.7432]], "relaxed_in": "r²SCAN+rVV10", "starting_structure": "a calculated one from the Alexandria database"}, "values": {"electron_mass_mₑ": 0.42, "electron_masses_by_direction_mₑ": {"along b": 0.43, "across that direction": 0.42}, "electron_density_of_states_mass_mₑ": 0.42, "effective_density_of_conduction_states_at_300_K_per_cm3": 6.8e+18, "conduction_bottom_at": "Γ", "distance_to_the_next_conduction_band_eV": 1.09, "hole_mass_mₑ": 5.8, "hole_masses_by_direction_mₑ": {"along [10−1]": 2.8, "along [101]": 12, "along b": 15}, "hole_density_of_states_mass_mₑ": 24, "effective_density_of_valence_states_at_300_K_per_cm3": 3e+21, "valence_top_at": "zone-boundary point k = (0, 1, 0)", "distance_to_the_next_valence_band_eV": 0.0}, "ground_state": {"method": "r²SCAN+rVV10", "program": "dft", "energy_above_hull_meV_per_atom": 36, "magnetic_order": "none"}, "notes_on_the_results": {"notes": ["The interpolation failed our checks on a uniform k-mesh of 125 points, so these masses are from one of 864, with any finer points near the band edges."]}, "run_times": {"this_property": ["r²SCAN+rVV10 single point with band energies, 18 runs (12 atoms, 3×3×3 k-mesh): from 13 s (bands at 39 k-points) to 52 s (bands at 1,100 k-points) on 16 vCPUs, summing to 7.0 min.", "r²SCAN+rVV10 single point with band energies, 2 runs (12 atoms, 3×3×3 k-mesh, bands at 1 k-point): 12 to 16 s each on 4 vCPUs (Intel Xeon).", "BoltzTraP2, band interpolation and Boltzmann transport (12 atoms, 18 bands, 544 irreducible k-points): 6 s on 4 vCPUs (AMD EPYC).", "BoltzTraP2, band interpolation and Boltzmann transport, 2 runs (12 atoms, 18 bands): 89 s (2,196 irreducible k-points) and 11 min (4,548 irreducible k-points) on 32 vCPUs.", "Together these used 8.5 vCPU-hours."]}}